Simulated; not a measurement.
{"formula": "Ti2Rh2BiSb", "space_group": "Pm", "property": "spin–orbit splittings at the band edges", "method": {"name": "r²SCAN with spin–orbit coupling", "program": "dft", "known_error": "In our tests on 11 semiconductors with no atom heavier than tellurium, r²SCAN's split-off energies were typically 5% under the measured ones (in Carrier and Wei, arXiv:cond-mat/0403409), while its gaps are usually too narrow, and its spin splittings have had only one test against measurement (Sakano et al., arXiv:1205.3005)."}, "notes": ["The bands, and so the gap, were made self-consistent with spin–orbit coupling, with no atom moved.", "Coordinates of k are in the reciprocal axes of the conventional cell."], "caution": "The crystal's structure or ground state is in some doubt; see the notes after the results.", "values": {"r²SCAN_gap_without_the_coupling_eV": 0.91, "r²SCAN_gap_with_the_coupling_eV": 0.86, "valence_top_at": "Γ", "conduction_bottom_at": "zone-boundary point k = (0, 0.5, 0)", "valence_spin_splitting_meV": 0, "valence_spin_splitting_coefficient_α_eV_Å": "under 0.05", "conduction_spin_splitting_meV": 0, "conduction_spin_splitting_coefficient_α_eV_Å": "under 0.05"}, "structure": {"cell": {"a": 10.682, "b": 4.357, "c": 10.698, "beta": 109.5}, "sites": [["Ti", "1a", 0, 0, 0], ["Ti", "1a", 0.2458, 0, 0.7508], ["Ti", "1a", 0.4971, 0, 0.5032], ["Ti", "1a", 0.7474, 0, 0.2573], ["Ti", "1b", 0.1227, 0.5, 0.383], ["Ti", "1b", 0.3723, 0.5, 0.1274], ["Ti", "1b", 0.6205, 0.5, 0.8758], ["Ti", "1b", 0.8745, 0.5, 0.6264], ["Rh", "1a", 0.0021, 0, 0.7515], ["Rh", "1a", 0.2455, 0, 0.5073], ["Rh", "1a", 0.5026, 0, 0.2581], ["Rh", "1a", 0.747, 0, 0.002], ["Rh", "1b", 0.1241, 0.5, 0.1217], ["Rh", "1b", 0.368, 0.5, 0.8728], ["Rh", "1b", 0.6168, 0.5, 0.623], ["Rh", "1b", 0.8732, 0.5, 0.3848], ["Bi", "1a", 0.2477, 0, 0.2547], ["Bi", "1a", 0.4964, 0, 0.0033], ["Bi", "1a", 0.7483, 0, 0.7514], ["Bi", "1b", 0.8741, 0.5, 0.1305], ["Sb", "1a", 0.9971, 0, 0.5032], ["Sb", "1b", 0.1224, 0.5, 0.8755], ["Sb", "1b", 0.3715, 0.5, 0.6273], ["Sb", "1b", 0.6227, 0.5, 0.3788]], "relaxed_in": "r²SCAN", "starting_structure": "a calculated one from the Open Quantum Materials Database"}, "ground_state": {"method": "r²SCAN", "program": "dft", "energy_above_hull_meV_per_atom": 1, "magnetic_order": "none"}, "notes_on_the_results": {"notes": ["Without the coupling, the valence edge at Γ has three levels within 16 meV. With it, the second pair of levels there lies 12 meV lower than the first, and the third 186 meV lower. The closest fit to one threefold level has a split-off energy of 180 meV. That doesn't count as a value, since without the coupling another level lies 543 meV lower, and the coupling here may be strong enough to mingle the two.", "Without the coupling, the conduction edge isn't a threefold level that lies clear of the other bands, so it gets no split-off energy.", "Spins at the valence edge: the band's two branches lie within 1 meV of each other. Near Γ they have no splitting that is linear in k, or one with a coefficient under 0.05 eV Å. The fit gives about 0.036, which is too small to be resolved here.", "Spins at the conduction edge: the band's two branches lie within 1 meV of each other. Near the zone-boundary point k = (0, 0.5, 0) they have no splitting that is linear in k, or one with a coefficient under 0.05 eV Å.", "The remaining notes are on the crystal's structure and ground state.", "The ground state's band edges weren't searched for again with spin–orbit coupling, so its gap with that may be too wide.", "Without spin–orbit coupling, a narrow gap in r²SCAN of a compound of Sb, Te, Hg or Tl can be too wide as well as too narrow."]}, "run_times": {"this_property": ["r²SCAN+SOC single point with band energies (24 atoms, 36 k-points, with a search for the band edges over many further k-points): 4.8 min on 16 vCPUs (AMD EPYC)."]}}